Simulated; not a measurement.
{"formula": "AlSn4", "space_group": "P2/c", "property": "band gap", "method": {"name": "HSE06, without phonons or spin–orbit coupling", "program": "dft", "known_error": "In our tests HSE06 closed several narrow gaps, of up to 0.3 eV, and an optical one of 0.75 eV. A zero can also be false where the real crystal has a lower symmetry."}, "notes": ["The remaining notes are on the crystal's structure and ground state.", "r²SCAN puts grey tin, the reference for Sn, about 0.1 eV per atom too far below white tin, the metal (against the real difference in Mehl et al., arXiv:2010.07168). So a metal's formation energy can be about 0.1 eV too high for each Sn atom, as our fit to measured intermetallics also finds, with a wide scatter. That changes its energy above the hull only where elemental Sn is a competing phase."], "caution": "The crystal's structure or ground state is in some doubt; see the notes after the results.", "values": {"band_gap_eV": 0.0, "band_gap_with_spin_orbit_eV": null}, "structure": {"cell": {"a": 6.913, "b": 6.448, "c": 6.478, "beta": 114.96}, "sites": [["Al", "2e", 0, 0.2309, 0.25], ["Sn", "4g", 0.2618, 0.4461, 0.6699], ["Sn", "4g", 0.2939, 0.084, 0.0158]], "relaxed_in": "r²SCAN", "starting_structure": "a calculated one from the Alexandria database"}, "ground_state": {"method": "r²SCAN", "program": "dft", "energy_above_hull_meV_per_atom": 199, "band_gap_eV": 0.0, "band_gap_with_spin_orbit_eV": 0.0, "magnetic_order": "none"}, "notes_on_the_results": {"notes": ["HSE06 with spin–orbit coupling wasn't run, since so plain a metal would have no gap with it either.", "The remaining notes are on the crystal's structure and ground state.", "Started from a learned potential's guess instead, DFT relaxes the crystal into another form, with space group C2/m and 27.42 Å³ per atom, which is 18 meV per atom lower, and which the energy above the hull doesn't count."]}, "run_times": {"this_property": ["HSE06 single point with band energies (10 atoms, 72 k-points, bands at 8 k-points): 39 s on 16 vCPUs (Intel Xeon)."]}}